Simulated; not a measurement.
{"formula": "BaSrLaBiO6", "space_group": "P222", "property": "spin–orbit splittings at the band edges", "method": {"name": "r²SCAN with spin–orbit coupling", "program": "dft", "known_error": "In our tests on 11 semiconductors with no atom heavier than tellurium, r²SCAN's split-off energies were typically 5% under the measured ones (in Carrier and Wei, arXiv:cond-mat/0403409), while its gaps are usually too narrow, and its spin splittings have had only one test against measurement (Sakano et al., arXiv:1205.3005)."}, "notes": ["The bands, and so the gap, were made self-consistent with spin–orbit coupling, with no atom moved.", "Coordinates of k are in the reciprocal axes of the conventional cell.", "The remaining notes are on the crystal's structure and ground state.", "The gap in r²SCAN is typically 20 to 30% too narrow, by our tests."], "structure": {"cell": {"a": 8.738, "b": 8.745, "c": 8.698}, "sites": [["Ba", "1a", 0, 0, 0], ["Ba", "1b", 0.5, 0, 0], ["Ba", "1c", 0, 0.5, 0], ["Ba", "1f", 0.5, 0, 0.5], ["Sr", "1d", 0, 0, 0.5], ["Sr", "1e", 0.5, 0.5, 0], ["Sr", "1g", 0, 0.5, 0.5], ["Sr", "1h", 0.5, 0.5, 0.5], ["La", "4u", 0.2502, 0.2517, 0.7486], ["Bi", "4u", 0.2493, 0.2529, 0.2538], ["O", "4u", 0.0142, 0.2364, 0.2053], ["O", "4u", 0.2204, 0.4865, 0.3024], ["O", "4u", 0.2057, 0.2019, 0.4861], ["O", "4u", 0.275, 0.016, 0.2132], ["O", "4u", 0.2921, 0.2987, 0.0179], ["O", "4u", 0.4848, 0.2765, 0.3011]], "relaxed_in": "r²SCAN", "starting_structure": "a calculated one from the Materials Project"}, "values": {"r²SCAN_gap_without_the_coupling_eV": 2.67, "r²SCAN_gap_with_the_coupling_eV": 2.64, "valence_top_at": "zone-boundary point k = (0.5, 0.5, 0.5)", "conduction_bottom_at": "Γ", "valence_spin_splitting_meV": 0, "valence_spin_splitting_coefficient_α_eV_Å": 0.11, "conduction_spin_splitting_meV": 0, "conduction_spin_splitting_coefficient_α_eV_Å": "under 0.05"}, "ground_state": {"method": "r²SCAN", "program": "dft", "energy_above_hull_meV_per_atom": 25, "magnetic_order": "none"}, "notes_on_the_results": {"notes": ["Without the coupling, the conduction edge at Γ has three levels within 116 meV. With it, the second pair of levels there lies 108 meV higher than the first, and the third 116 meV higher. The closest fit to one threefold level has a split-off energy of 4.9 meV. That doesn't count as a value, since they may be unrelated f levels of La.", "Without the coupling, the valence edge isn't a threefold level that lies clear of the other bands, so it gets no split-off energy.", "Spins at the valence edge: the band's two branches lie within 1 meV of each other. Near the zone-boundary point k = (0.5, 0.5, 0.5) they part by 2αk, with a linear coefficient α of 0.11 eV Å along [0 1 0], under 0.05 along [1 0 0], and next to nothing at right angles to both. The spins keep mostly to one axis, along [0 1 0]. Their component along it makes up 93% of their squared length, with each direction of k weighted by its splitting squared. But the spin–orbit field that splits the branches keeps less to one axis than the spins do, since they follow it more fully along some axes than along others. The field's share, which is the largest α² over the sum of α² along α's three principal axes, is 89%, and counts as the overall share. Rashba's pattern makes up 0% of the spins' squared length, with the same weights.", "Spins at the conduction edge: the band's two branches lie within 1 meV of each other. Near Γ they have no splitting that is linear in k, or one with a coefficient under 0.05 eV Å.", "The remaining notes are on the crystal's structure and ground state.", "Another structure of this formula, one from the Materials Project in space group P-1, lies 14 meV per atom below the crystal."]}, "run_times": {"this_property": ["r²SCAN+SOC single point with band energies (40 atoms, 3×3×3 k-mesh, with a search for the band edges over many further k-points): 4.3 min on 16 vCPUs (AMD EPYC)."]}}